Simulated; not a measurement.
{"formula": "Bi", "space_group": "C2/m", "property": "dilute substitutional solute", "of": {"solute": "Si"}, "method": {"name": "r²SCAN+rVV10 supercell, relaxed in a fixed cell and corrected for its strain", "program": "dft", "known_error": "In pure non-magnetic metals, plain r²SCAN missed 22 measured heats of solution by 0.13 eV on average and up to 0.5, 32 changes of volume by 0.6 Å³ and up to 3.8, with transition metals' the worst, and 18 bindings with a vacancy by 0.07 eV and up to 0.2, and all three heats at saturation were 0.3 to 0.7 eV too high."}, "notes": ["One atom of Si took the place of one of Bi in a supercell of 48 atoms that repeats every 12.6 Å, and the atoms were relaxed in the fixed cell.", "The values leave out spin–orbit coupling."], "caution": "The crystal's structure or ground state is in some doubt; see the notes after the results.", "values": {"replaces": "Bi", "heat_of_solution_from_its_element_eV": 1.07, "the_same_with_the_replaced_atom_put_in_its_reference_form_eV": 1.0, "heat_of_solution_at_saturation_eV": null, "change_of_volume_Å3_per_solute_atom": -2.4}, "structure": {"cell": {"a": 6.79, "b": 6.233, "c": 3.318, "beta": 109.23}, "sites": [["Bi", "4i", 0.2411, 0, 0.1223]], "relaxed_in": "r²SCAN+rVV10", "starting_structure": "a calculated one from the Materials Project"}, "ground_state": {"method": "r²SCAN+rVV10", "program": "dft", "energy_above_hull_meV_per_atom": 66, "magnetic_order": "none"}, "notes_on_the_results": {"notes": ["Its heat of solution is 1.07 eV, counted from Si (space group Fd-3m). None of the compounds of Si that were calculated would form first, so the heat at saturation is the same. The higher the heat at saturation, the less dissolves. The host lies 66 meV per atom above the reference form of its element. The replaced atom is counted as joining the host itself, but the solute's chemical potential at saturation is the one beside that form, so where a compound sets it, that heat is lower than it would be beside the host. The heat at saturation isn't settled for this form of the host, and is only for information.", "Relaxing moves the nearest atoms: 6 Bi by between 0.51 Å inwards and 0.02 Å outwards. The Si ends 0.28 Å off the site, and as nearest neighbours has 6 Bi at 2.78 to 3.60 Å. By the cell's stress and the host's bulk modulus, each atom of Si would shrink the crystal by 2.4 Å³, or 7% of a mean atom's volume. One Bi lies 7.6 Å away, about as far as the supercell reaches, yet its bond to one Bi, which is 4.7 Å from the defect, goes from 3.32 to 3.20 Å. So the distortion may be that of the defect and its copies together, and a lone one's may differ. The solute is set against the supercell relaxed without it, which lies 0.05 eV above the undistorted crystal. This state has no moments, and no run started with one on the solute.", "No site between the atoms was calculated. The cell was relaxed again after the Si had been pushed 0.3 Å off its place, so that no symmetry could hold it. That gained no more than 0.02 eV. A lower form may still have been missed. Zero-point motion and the entropy of vibrations are left out.", "The remaining notes are on the crystal's structure and ground state.", "Started from a learned potential's guess instead, DFT relaxes the crystal into another form, with space group Pm-3m and 33.80 Å³ per atom, which is 13 meV per atom lower.", "Another structure of this formula, a measured one (COD 9009658) in space group R-3m, lies 66 meV per atom below the crystal."]}, "run_times": {"this_property": ["Choice of a supercell: 3 s on 16 vCPUs (Intel Xeon).", "r²SCAN+rVV10 single point (2 atoms, 2,160 k-points): 16 s on 16 vCPUs (AMD EPYC).", "r²SCAN+rVV10 single point, 4 runs: from 13 s (2 atoms, 2,160 k-points) to 2.7 min (48 atoms, 90 k-points) on 16 vCPUs (Intel Xeon), summing to 5.4 min.", "r²SCAN+rVV10 relaxation in a fixed cell, 3 runs (48 atoms, 12 k-points): from 69 s (9 steps) to 2.4 min (7 steps) on 16 vCPUs (Intel Xeon), summing to 5.7 min.", "Together these used 3.1 vCPU-hours.", "Its runs, timed or not, include those on the perfect crystal, but not any shared ones behind its elements' energies and its competing phases."]}}